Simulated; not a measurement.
{"formula": "PbTaSbO6", "space_group": "P-31c", "property": "band gap", "method": {"name": "HSE06, without phonons or spin–orbit coupling, but for the values that name the coupling", "program": "dft", "known_error": "In our tests on 25 oxides of early transition metals to which it gave 2 to 4 eV, HSE06 missed the measured gap, mostly an edge of absorption, by 0.4 eV on average, and was usually too wide."}, "notes": ["The change that spin–orbit coupling makes to the gap is from HSE06 made self-consistent with it."], "structure": {"cell": {"a": 5.351, "c": 10.65}, "sites": [["Pb", "2b", 0, 0, 0], ["Ta", "2c", "1/3", "2/3", 0.25], ["Sb", "2d", "2/3", "1/3", 0.25], ["O", "12i", -0.0007, 0.3839, 0.147]], "relaxed_in": "r²SCAN", "starting_structure": "a calculated one from the Alexandria database"}, "values": {"band_gap_eV": 3.0, "gap_type": "direct", "valence_top_at": "Γ", "conduction_bottom_at": "Γ", "least_direct_gap_eV": 3.0, "band_gap_with_spin_orbit_eV": 2.95, "least_direct_gap_with_spin_orbit_eV": 2.95}, "ground_state": {"method": "r²SCAN", "program": "dft", "energy_above_hull_meV_per_atom": 51, "band_gap_eV": 2.19, "band_gap_with_spin_orbit_eV": 2.15, "magnetic_order": "none"}, "run_times": {"this_property": ["HSE06 single point with band energies (18 atoms, 48 k-points, bands at 1 k-point): 18 s on 16 vCPUs (Intel Xeon).", "HSE06 single point (18 atoms, 18 k-points): 16 s on 16 vCPUs (Intel Xeon).", "HSE06+SOC single point (18 atoms, 18 k-points): 42 s on 16 vCPUs (Intel Xeon).", "Together these used 20 vCPU-minutes."]}}